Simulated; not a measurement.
{"formula": "NiCu4Au5", "space_group": "P4/mmm", "property": "orbital make-up of the electronic states", "method": {"name": "r²SCAN, with Löwdin's projections of the states", "program": "our DFT code", "known_error": "In our tests on 61 crystals, our DFT code and VASP agreed within 0.05 eV on a centre and 1 point on a share nine times in ten, but another choice of orbitals often changes a share by 10 to 60% of itself, and typically moves a centre by 0.1 eV, or by 0.3 for an early metal's d and 0.7 for a metal's p."}, "notes": ["Our DFT code projects the states on free atoms' orbitals, made orthogonal by Löwdin's method, and our own script averages over energy, so counts and shares are approximate.", "A shell's centre is the mean energy of the middle 80% of its filled states, over all its element's atoms, and its marks are the means around their 10% and 90% points. Its count includes its share of the bonds, so a formally empty shell has one too.", "Energies are from the Fermi level, and states are counted down to −12 eV. A shell may have gaps between its marks, so its centre is a mean and needn't be a level. Weight in a distant band can pull a mark far out, and the centre too.", "Densities of states are of both spins, and are converged to about 5%, except beside narrow peaks and in dips. Those at the Fermi level are averaged over about 0.1 eV, so beside a steep edge they take in its tail.", "These states are calculated without spin–orbit coupling, which would split Au 5d."], "caution": "Some of these results are doubtful; see the notes after them.", "structure": {"cell": {"a": 2.883, "c": 17.329}, "sites": [["Ni", "1a", 0, 0, 0], ["Cu", "2g", 0, 0, 0.197], ["Cu", "2g", 0, 0, 0.3991], ["Au", "1d", 0.5, 0.5, 0.5], ["Au", "2h", 0.5, 0.5, 0.097], ["Au", "2h", 0.5, 0.5, 0.2982]], "relaxed_in": "r²SCAN", "starting_structure": "a calculated one from the Alexandria database"}, "values": {"filled_shells": {"Ni 3d": {"electrons_per_atom": 9.0, "centre_eV": -1.02, "lower_mark_eV": -3.3, "upper_mark_eV": -0.4}, "Cu 3d": {"electrons_per_atom": 9.8, "centre_eV": -2.51, "lower_mark_eV": -4.5, "upper_mark_eV": -1.7}, "Au 5d": {"electrons_per_atom": 9.7, "centre_eV": -4.8, "lower_mark_eV": -6.5, "upper_mark_eV": -2.3}}, "states_at_the_fermi_level_per_eV_per_atom": 0.35, "mean_states_per_eV_per_atom_in_ranges_from_the_fermi_level": {"−1.5 to 0 eV": 0.81, "−0.3 to 0 eV": 0.44, "0 to 0.3 eV": 0.31, "0 to 1.5 eV": 0.29}, "shares_at_the_fermi_level_percent": {"Ni 3d": 28, "Au 5d": 14, "Cu 3d": 11, "the rest": 47}, "states_at_the_fermi_level_per_eV_per_atom_of_its_element": {"Ni 3d": 0.98, "Cu 3d": 0.096, "Au 5d": 0.096}}, "ground_state": {"method": "r²SCAN", "program": "our DFT code", "energy_above_hull_meV_per_atom": 28, "magnetic_order": "none"}, "notes_on_the_results": {"notes": ["Within 1.5 eV of the Fermi level the density of states, per eV and atom and averaged over about 0.1 eV, is highest (1.18) at −0.45 eV. Within 1.5 eV of the Fermi level it is lowest (0.25) at the upper end of that range.", "The rest of the states lies in shells that aren't named, such as most elements' outer s, or in no orbital, as between the atoms. At the Fermi level it is so large that the named shells are a poor description. Most metals' empty p shells aren't projected on, so their neighbours' counts and shares take in part of that weight."]}, "run_times": {"this_property": ["Our DFT code, r²SCAN single point with density of states (10 atoms, 432 k-points, 2,116-point k-mesh for the density of states): 21 s on 16 vCPUs (AMD EPYC)."]}}